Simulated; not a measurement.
{"formula": "InSe3", "space_group": "P1", "property": "Seebeck coefficient against doping and temperature", "of": {"carriers": "holes"}, "method": {"name": "Boltzmann equation at a constant relaxation time, on HSE06's bands with spin–orbit coupling, as our own script fitted them to its levels and r²SCAN's", "program": "The DFT code and BoltzTraP2 26.3.1", "known_error": "In our tests on 16 doped crystals with gaps under 1 eV in r²SCAN, it missed 66 measured coefficients by 20 μV/K in the median, and nine in ten by under 70. Our checks add no k-points between the lines that a note describes, so a value can occasionally be off by several times what they show, above all where many bands cross near an edge, as in a supercell."}, "notes": ["Each mass is that of one parabolic band with as many holes and the same conductivity or Seebeck coefficient.", "The values without an axis are for grains of all orientations side by side. In so low a symmetry the axes are the conductivity's principal ones, which are found anew at each doping and temperature.", "While one sign of carrier conducts, the coefficient depends on how the relaxation time changes with energy, and not on its length. The second set of values has scattering in proportion to the density of states, which in doped crystals missed measurements by more, nearly always falling short, and sometimes had the wrong sign.", "The highest power factor is sought among the dopings of 10¹⁷ to 10²¹ per cm³ that give the coefficient the carriers' own sign, and leave the Fermi level within 0.5 eV of the gap.", "Doping only moves the Fermi level in the static crystal's bands, which is crude at 10²¹ per cm³. Phonon drag and polarons are left out, and whether the crystal can be so doped or so heated isn't calculated."], "caution": "The crystal's structure or ground state is in some doubt; see the notes after the results.", "structure": {"cell": {"a": 4.08, "b": 6.962, "c": 8.953, "alpha": 69.69, "beta": 78.94, "gamma": 77.81}, "sites": [["In", "1a", 0, 0, 0], ["In", "1a", 0.4384, 0.7102, 0.3878], ["Se", "1a", 0.03, 0.6368, 0.2178], ["Se", "1a", 0.0359, 0.0206, 0.7051], ["Se", "1a", 0.2864, 0.4695, 0.6763], ["Se", "1a", 0.3289, 0.1021, 0.3473], ["Se", "1a", 0.3964, 0.2156, 0.0603], ["Se", "1a", 0.8138, 0.7211, 0.724]], "relaxed_in": "r²SCAN+rVV10", "starting_structure": "a calculated one from the Alexandria database"}, "values": {"net_doping_per_cm3": [1e+18, 1e+19, 1e+20, 1e+21], "seebeck_coefficient_microvolt_per_K": {"300 K": [604, 407, 220, 60], "600 K": [682, 484, 287, 94], "900 K": [711, 517, 318, 120]}, "seebeck_coefficient_with_scattering_by_density_of_states_microvolt_per_K": {"300 K": [530, 334, 156, 72], "600 K": [649, 451, 260, 99], "900 K": [667, 499, 303, 113]}, "seebeck_coefficient_by_axis_microvolt_per_K": {"best conducting": {"300 K": [620, 423, 234, 65], "600 K": [692, 494, 296, 96], "900 K": [718, 520, 321, 118]}, "second": {"300 K": [577, 380, 192, 46], "600 K": [660, 462, 266, 88], "900 K": [695, 505, 308, 121]}, "third": {"300 K": [581, 383, 194, 32], "600 K": [654, 456, 260, 79], "900 K": [693, 517, 322, 161]}}, "conductivity_over_relaxation_time_1e18_per_ohm_m_s": {"300 K": [0.021, 0.21, 2.0, 16], "600 K": [0.018, 0.18, 1.7, 15], "900 K": [0.016, 0.16, 1.5, 13]}, "conductivity_over_relaxation_time_by_axis_1e18_per_ohm_m_s": {"best conducting": {"300 K": [0.039, 0.39, 4.0, 37], "600 K": [0.037, 0.37, 3.7, 34], "900 K": [0.034, 0.34, 3.3, 30]}, "second": {"300 K": [0.019, 0.19, 1.8, 9.8], "600 K": [0.013, 0.13, 1.3, 9.1], "900 K": [0.011, 0.11, 1.0, 8.4]}, "third": {"300 K": [0.0041, 0.041, 0.37, 2.0], "600 K": [0.0028, 0.028, 0.26, 1.7], "900 K": [0.0023, 0.022, 0.22, 1.7]}}, "undoped_seebeck_coefficient_microvolt_per_K": {"900 K": -550}, "undoped_seebeck_coefficient_with_scattering_by_density_of_states_microvolt_per_K": {"900 K": -757}, "undoped_seebeck_coefficient_by_axis_microvolt_per_K": {"best conducting": {"900 K": -773}, "second": {"900 K": -111}, "third": {"900 K": -653}}, "undoped_conductivity_over_relaxation_time_1e18_per_ohm_m_s": {"900 K": 0.0018}, "undoped_conductivity_over_relaxation_time_by_axis_1e18_per_ohm_m_s": {"best conducting": {"900 K": 0.0028}, "second": {"900 K": 0.0016}, "third": {"900 K": 0.00094}}, "undoped_carriers_of_each_sign_per_cm3": {"900 K": 2.1e+16}, "fermi_level_below_the_valence_band_top_eV": {"300 K": [-0.11, -0.05, 0.02, 0.13], "600 K": [-0.29, -0.17, -0.04, 0.13], "900 K": [-0.48, -0.3, -0.12, 0.11]}, "conductivity_mass_in_electron_masses": {"300 K": [1.3, 1.3, 1.4, 1.7], "600 K": [1.6, 1.6, 1.6, 1.9], "900 K": [1.8, 1.8, 1.8, 2.1]}, "seebeck_mass_in_electron_masses": {"300 K": [2.4, 2.4, 2.4, 2.0], "600 K": [2.2, 2.2, 2.1, 1.7], "900 K": [1.9, 1.9, 1.8, 1.5]}, "highest_power_factor_over_relaxation_time_1e10_W_per_m_K2_s": {"300 K": 11, "600 K": 19, "900 K": 23}, "doping_at_that_power_factor_per_cm3": {"300 K": 3e+20, "600 K": 4e+20, "900 K": 5e+20}, "seebeck_coefficient_at_that_power_factor_microvolt_per_K": {"300 K": 150, "600 K": 178, "900 K": 186}, "gap_of_these_bands_eV": 1.38}, "ground_state": {"method": "r²SCAN+rVV10", "program": "dft", "energy_above_hull_meV_per_atom": 63, "magnetic_order": "none"}, "notes_on_the_results": {"notes": ["The bands are r²SCAN's, corrected by a fit to HSE06's own levels at 44 k-points. Near the edges the fit misses a point that is left out of it by about 7 meV, on average.", "The bands have a gap of 1.38 eV.", "Within 0.3 eV of their top, the valence bands have maxima at a point near k = (0.03, 0.42, −0.29) (2 valleys, in one spin–orbit branch), at Γ (one valley, 0.05 eV lower) and at a point near k = (0.01, 0.33, 0.62) (2 valleys, in one spin–orbit branch, 0.06 eV lower). Here k is in the reciprocal axes of the conventional cell. Valleys with a barrier of under 15 meV between them count as one. Where the coupling parts the spins, a valley that is named for a point may lie beside it. Where two bands cross, the interpolation can make the crossing look like a valley.", "The sums count the calculated bands' states within 1.2 eV of the band edges, with BoltzTraP2's limit on the Fermi function's argument (fd._FD_XMAX) set to 60. For the second set, our script finds the mean squared velocity at each energy in bins of 0.005 meV, on up to eight randomly shifted k-meshes.", "BoltzTraP2 interpolated the bands from 2,843 k-points that symmetry leaves distinct, and misses further points near the edges by about 1 meV. The crystal's lattice planes lie up to 8.3 Å apart, so each k-point near a band edge was put on a line of 16 across the zone, at right angles to those planes. As a check, the sums were repeated with lines of half as many, and with a Fourier series that is smoother from one line to the next, each time with other random shifts. That changes the given tables of Seebeck coefficients and conductivities by 2% or less, with a coefficient's size taken as at least 86 μV/K and at most 500.", "At 900 K and light doping, the undoped crystal's own electrons and holes shrink the second set's values. Those values then hang on the gap.", "The undoped values hang on the gap, and the coefficient above all on the assumption that electrons and holes have the same relaxation time. At 900 K they hold only for a perfect crystal, since a real one's defects can outnumber so few carriers. At 300 and 600 K so few carriers cross the gap that they aren't given.", "The remaining notes are on the crystal's structure and ground state.", "At its size, the gap in r²SCAN+rVV10 is typically 20 to 40% too narrow, by our tests, and can be under half the real one."]}, "run_times": {"this_property": ["r²SCAN single point, 2 runs (8 atoms): 11 s (48 k-points) and 47 s (160 k-points) on 4 vCPUs (Intel Xeon).", "r²SCAN single point with band energies, 3 runs (8 atoms, 48 k-points): from 12 s (bands at 47 k-points) to 39 s (bands at 153 k-points) on 4 vCPUs, summing to 78 s.", "r²SCAN+SOC single point with band energies, 9 runs (8 atoms, 48 k-points): from 17 s (bands at 14 k-points) to 40 s (bands at 91 k-points) on 16 vCPUs (AMD EPYC), summing to 4.9 min.", "Gaussian-process model of a hybrid's correction to the bands, 3 runs: 4 to 6 s each on 4 vCPUs (Intel Xeon), summing to 14 s.", "HSE06+SOC single point with band energies, 2 runs (8 atoms, 24 k-points, light settings): 2.7 min (bands at 12 k-points) and 3.1 min (bands at 18 k-points) on 16 vCPUs (AMD EPYC).", "r²SCAN+SOC single point with band energies, 19 runs (8 atoms, 48 k-points): from 52 s to 79 s (both of those: bands at 120 k-points) on 16 vCPUs (Intel Xeon), summing to 20 min.", "BoltzTraP2, band interpolation and Boltzmann transport, 3 runs (8 atoms, 14 bands): from 29 s (1,423 irreducible k-points) to 65 s (2,843 irreducible k-points) on 4 vCPUs, summing to 2.5 min.", "BoltzTraP2, band interpolation and search for valleys (8 atoms, 14 bands, 568 irreducible k-points): 6 s on 4 vCPUs (AMD EPYC).", "Together these used 8.6 vCPU-hours."]}}